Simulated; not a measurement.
{"formula": "LiSrP", "space_group": "P-6m2", "property": "electric field gradients and quadrupole couplings", "method": {"name": "r²SCAN", "program": "dft", "known_error": "In our tests on 74 crystals, 83 quadrupole couplings of various elements lay typically 10% from the measured ones, and within 25% four times in five, though small ones can be far off."}, "notes": ["The gradients are for atoms at rest. Vzz is the tensor's principal value of largest size. A coupling is the size of eQVzz/h, for the isotope's tabulated quadrupole moment Q (Stone, IAEA, INDC(NDS)-0833, 2021).", "The remaining notes are on the crystal's structure and ground state.", "A real form can lie above another if it is made at high pressure or temperature. DFT can also misrank two forms, as r²SCAN puts rutile above anatase, and hcp Co above bcc.", "The gap in r²SCAN is typically 20 to 30% too narrow, by our tests."], "caution": "The crystal's structure or ground state is in some doubt; see the notes after the results.", "structure": {"cell": {"a": 4.283, "c": 4.25}, "sites": [["Li", "1a", 0, 0, 0], ["Sr", "1d", "1/3", "2/3", 0.5], ["P", "1e", "2/3", "1/3", 0]], "relaxed_in": "r²SCAN", "starting_structure": "a calculated one from the Materials Project"}, "values": {"sites": {"Li": {"Vzz_1e21_V_per_m2": 0.42, "asymmetry": 0.0, "Vzz_axis": "along c", "isotope": "7Li", "quadrupole_coupling_size_MHz": 0.403, "highest_NQR_line_MHz": 0.202}, "Sr": {"Vzz_1e21_V_per_m2": -4.73, "asymmetry": 0.0, "isotope": "87Sr", "quadrupole_coupling_size_MHz": 34.9, "highest_NQR_line_MHz": 5.81}, "P": {"Vzz_1e21_V_per_m2": 1.23, "asymmetry": 0.0}}}, "ground_state": {"method": "r²SCAN", "program": "dft", "energy_above_hull_meV_per_atom": 89, "magnetic_order": "none"}, "notes_on_the_results": {"notes": ["The remaining notes are on the crystal's structure and ground state.", "The crystal lies 89 meV per atom above another structure of this formula, one from the Materials Project in space group P6_3/mmc."]}, "run_times": {"this_property": ["r²SCAN single point with electric field gradients (3 atoms, 9×9×9 k-mesh): 3 s on 4 vCPUs (AMD EPYC)."]}}